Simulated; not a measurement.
{"formula": "Cs2CuF5", "space_group": "P4/mmm", "property": "altermagnetism and spin splitting", "method": {"name": "r²SCAN", "program": "dft", "known_error": "Its classing of a given order agreed with a second analysis for all 137 antiferromagnets in our tests, so it is as sure as the calculated order and structure."}, "notes": ["The remaining notes are on the crystal's structure and ground state.", "r²SCAN can choose the wrong magnetic order, or give one to a crystal that really has none."], "caution": "The crystal's structure or ground state is in some doubt; see the notes after the results.", "structure": {"cell": {"a": 6.574, "c": 3.917}, "sites": [["Cs", "2e", 0, 0.5, 0.5], ["Cu", "1a", 0, 0, 0], ["F", "1b", 0, 0, 0.5], ["F", "4j", 0.202, 0.202, 0]], "relaxed_in": "r²SCAN", "starting_structure": "a calculated one from the Alexandria database"}, "values": {"is_altermagnet": false, "largest_spin_moment_within_a_sphere_μB": 1.15}, "ground_state": {"method": "r²SCAN", "program": "dft", "energy_above_hull_meV_per_atom": 0, "magnetic_order": "antiferromagnetic"}, "notes_on_the_results": {"notes": ["In the calculated order, spins are opposed in all of the Cu–Cu pairs at 3.92 Å. The real crystal's pattern can be another.", "It isn't an altermagnet, since a translation takes one spin's atoms to the other's, which makes the two spins' bands the same at every k-point. None of the orders that were searched is one.", "The remaining notes are on the crystal's structure and ground state.", "Without a U, the gap in r²SCAN of a compound with moments on an open d shell can be several times too narrow."]}}